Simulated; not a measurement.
{"material": "amorphous SiO₂/largely crystalline HfO₂ with an oxide layer of 75% Gd and 25% Ca", "family": "dipole layers between amorphous silica and largely crystalline hafnia", "design": {"dopant": "Gd", "codopant": "Ca", "share": 25}, "added_cations_1e14_per_cm2": {"Ca": 1.81, "Gd": 5.44}, "method": "Learned potentials made this structure. NEP89 quenched the two films, and PET-MAD relaxed them, and then, with every mass set to 25 u, melted the middle of the stack at 5000 K, held it at 3200 K for 4.5 ps, cooled it to 1400 K in 9 ps and then to 100 K, and relaxed it. r²SCAN in VASP at 420 eV (PAW, Γ point, dipole correction) then relaxed it for up to 12 steps, towards 0.12 eV/Å. Atoms tagged 0 stayed where the potentials put them, and those tagged 2 moved as one body. A threshold shift is the vacuum step of a blank, which is the same stack with a layer of HfO₂, less this stack's. The learned potential is poor for open 4f shells, so it melted Y in place of Gd, and only the DFT relaxation tells the two apart. There Gd is trivalent, with its 4f electrons held in the core, so their levels are left out of the gap. Our DFT code has no PAW file of Eu, Gd or Yb with 4f in the core, so VASP calculated these cells. The undoped ones are our DFT code's.", "check_against_measurements": "This method missed its check: for six elements, differences between mean shifts were 0.32 V off, where 0.25 was allowed and predicting no change gives 0.44. That supports a large change's direction, and not its size. The other quantities are unchecked. No measured shift was compared for Ca. Measured with Gd alone, in other stacks: about −0.35 V from a cap of unknown dose, though +0.11 V without the gate's silicon overlayer (Caraveo-Frescas et al., Applied Physics Letters, 2012).", "limits": "There is no silicon channel, gate metal or fixed charge, and the layer was put at the interface by hand. The potentials have no explicit long-range electrostatics. PET-MAD's energies favour large dipoles more than r²SCAN's do, so it probably exaggerates differences between layers. The slab's free faces can set its gap. The melt's height is fixed by an assumed volume for each oxide, which the added thickness mostly repeats.", "note": "This is one small glass. Its step scatters from glass to glass by 0.6 to 1.2 V, depending on the layer, so only the mean of many is a prediction. A state's shares are of its weight inside VASP's PAW spheres, and another division would give other shares.", "zero_of_the_shifts": "The blank only adds HfO₂ to HfO₂, which should shift nothing, yet its vacuum step lies 0.26 ± 0.05 V from that of the stack with no layer, for an unknown cause. So the zero of these shifts is unsure by about that much, and those from the blank were mostly more negative than the measured ones.", "threshold_shift_of_all_cells_V": {"mean": -0.67, "standard_error": 0.079, "cells": 127, "mean_from_the_stack_with_no_layer": -0.409}, "r2SCAN": {"vacuum_step_hafnia_less_silica_eV": -0.442, "slab_gap_eV": 4.122, "highest_filled_state_shares": {"Si": 0.0, "O": 0.95, "Hf": 0.05, "Gd": 0.0, "Ca": 0.0}, "lowest_empty_state_shares": {"Si": 0.03, "O": 0.25, "Hf": 0.4, "Gd": 0.3, "Ca": 0.02}, "threshold_shift_V": -0.977, "largest_force_left_eV_per_angstrom": 0.153, "dopants": {"Ca": {"effective_coordination_number": 5.05, "oxygen_bond_angstrom": 2.371, "share_of_its_oxygens_on_Si": 0.44, "share_of_its_oxygens_on_Hf": 0.67}, "Gd": {"effective_coordination_number": 5.19, "oxygen_bond_angstrom": 2.276, "share_of_its_oxygens_on_Si": 0.42, "share_of_its_oxygens_on_Hf": 0.58}}, "Si_O_Si_bridges": 42, "oxygens_on_one_Si": 12, "O_O_bonds": 0}, "structure_from_the_learned_potentials": {"cell_angstrom": [10.5, 10.5, 29.0], "elements": "Si O O Si Si Si Si O O Si Si O Si O O O O O O Si O O Si O O O O Si O Si O Si O O O O O O Si O O O Si O Si O Si Si O Si O Si Si O O Si O O O O O O O Si O Si O O O O O O O O O Hf Hf Hf O O O Hf O Hf O Hf O Hf Hf Hf O O O Hf O O Hf Hf O O Hf Hf O O O Hf O O Hf O O Hf O O O O O Hf Hf O O Hf O O Hf O O Hf Hf O O O O O O O O O O O Hf O O O O Gd O O Gd O O Gd O O O Gd O Ca O O Gd Ca Gd", "tags": "0001100000110101011101100110010111110111010011111000110111100100101010101212122222122221221121121121212111221112112121221122122221112112112111221111111111111111111", "positions_angstrom": [[0.76, 0.581, 5.84], [4.452, 4.374, 8.005], [8.65, 3.185, 6.728], [4.794, 5.159, 11.236], [9.791, 5.3, 10.252], [4.683, 7.5, 6.539], [5.706, 1.906, 5.932], [0.191, 9.733, 6.546], [2.17, 0.05, 5.187], [8.631, 1.666, 6.139], [7.741, 7.35, 10.446], [4.607, 6.508, 10.295], [9.533, 9.768, 7.689], [0.732, 5.785, 10.887], [4.379, 6.017, 5.926], [2.805, 2.944, 14.153], [1.183, 1.844, 6.765], [1.636, 0.071, 10.562], [8.952, 4.539, 11.417], [8.545, 0.74, 12.713], [5.341, 3.475, 5.667], [5.9, 10.46, 9.372], [7.507, 4.951, 12.012], [3.704, 10.429, 7.442], [3.813, 7.754, 7.895], [3.364, 0.794, 12.351], [9.2, 6.792, 10.004], [9.352, 4.511, 7.332], [2.787, 3.875, 6.029], [2.222, 1.906, 13.085], [4.206, 8.718, 5.548], [6.244, 1.121, 17.5], [10.156, 9.868, 9.155], [7.319, 4.667, 13.571], [8.521, 2.13, 13.495], [0.219, 8.544, 11.41], [7.197, 1.58, 5.389], [7.603, 7.497, 15.079], [3.203, 4.363, 9.044], [7.34, 6.608, 11.842], [8.646, 0.603, 7.382], [3.749, 4.116, 10.537], [1.56, 3.396, 6.976], [2.054, 3.38, 8.521], [3.427, 7.072, 9.317], [4.493, 5.478, 12.785], [1.264, 7.284, 11.323], [2.714, 1.236, 10.84], [2.439, 7.922, 10.312], [7.62, 7.162, 7.688], [9.89, 1.242, 5.146], [4.726, 0.668, 8.472], [6.399, 9.942, 10.855], [5.149, 9.184, 11.456], [8.622, 8.436, 7.684], [0.103, 10.018, 10.682], [6.922, 6.894, 9.126], [3.756, 1.357, 9.624], [6.258, 4.438, 11.107], [9.582, 4.357, 8.928], [0.354, 4.46, 6.697], [2.009, 7.154, 12.741], [4.675, 0.869, 5.212], [4.265, 4.461, 6.381], [7.04, 0.463, 11.997], [3.661, 10.243, 5.817], [2.51, 5.815, 8.887], [8.454, 5.859, 7.103], [0.989, 1.045, 13.553], [5.608, 1.663, 7.549], [8.774, 10.085, 13.883], [6.298, 7.531, 6.8], [1.814, 4.732, 16.615], [6.535, 1.501, 23.852], [10.134, 8.331, 20.149], [5.096, 1.5, 22.326], [3.852, 0.014, 19.529], [10.352, 4.995, 22.322], [6.209, 10.249, 22.039], [8.979, 4.994, 23.79], [3.683, 6.755, 21.846], [10.347, 1.5, 22.323], [1.9, 2.761, 18.692], [5.094, 8.501, 22.331], [3.681, 10.253, 21.843], [7.682, 10.248, 23.424], [8.941, 3.24, 21.838], [6.139, 4.655, 18.146], [7.685, 6.748, 23.424], [7.685, 3.245, 23.422], [5.169, 6.491, 18.034], [1.076, 1.032, 16.488], [3.723, 8.505, 23.804], [0.57, 4.54, 18.255], [7.508, 1.412, 20.233], [8.935, 6.75, 21.839], [3.762, 8.369, 15.808], [8.468, 10.22, 19.812], [1.283, 8.5, 23.851], [7.687, 4.858, 19.45], [2.432, 6.75, 23.428], [8.528, 3.0, 19.811], [6.218, 3.248, 22.03], [4.481, 1.729, 20.203], [9.728, 10.206, 18.215], [3.522, 3.567, 19.794], [0.968, 3.248, 22.031], [6.54, 4.996, 23.851], [0.546, 1.262, 18.393], [4.228, 3.927, 17.793], [4.843, 8.834, 19.851], [2.434, 3.248, 23.425], [5.02, 8.388, 14.119], [9.754, 2.956, 18.114], [0.961, 6.75, 22.038], [6.72, 1.083, 15.928], [0.959, 10.251, 22.037], [8.879, 6.656, 19.724], [2.43, 10.251, 23.428], [8.975, 8.5, 23.794], [7.564, 8.367, 19.964], [6.177, 8.251, 18.442], [3.725, 1.5, 23.8], [3.69, 3.246, 21.842], [9.028, 6.76, 16.287], [6.21, 6.751, 22.04], [1.288, 4.997, 23.851], [10.346, 8.5, 22.324], [5.101, 4.997, 22.327], [6.925, 10.312, 18.291], [6.797, 2.619, 18.025], [10.123, 4.883, 20.159], [8.931, 10.25, 21.837], [5.068, 4.721, 20.123], [1.965, 10.329, 19.006], [6.535, 8.499, 23.854], [10.069, 1.463, 20.224], [7.794, 7.012, 17.887], [1.282, 1.503, 23.852], [2.514, 9.38, 14.704], [3.274, 5.828, 17.52], [2.71, 7.81, 17.476], [3.728, 4.999, 23.796], [8.975, 1.495, 23.796], [5.494, 8.932, 16.631], [6.827, 9.537, 14.834], [3.83, 6.355, 15.499], [9.628, 0.494, 11.503], [3.454, 8.976, 12.625], [4.603, 0.874, 17.713], [6.506, 4.767, 16.154], [8.004, 3.321, 15.245], [9.426, 4.885, 15.887], [1.964, 2.513, 11.539], [2.302, 5.252, 19.209], [5.915, 6.156, 14.482], [10.273, 6.45, 18.134], [2.917, 2.462, 16.43], [7.677, 8.935, 10.613], [10.373, 8.237, 16.137], [0.382, 10.127, 14.979], [2.5, 5.222, 13.963], [0.736, 8.515, 18.25]]}, "structure_after_r2SCAN": {"cell_angstrom": [10.5, 10.5, 29.0], "elements": "Si O O Si Si Si Si O O Si Si O Si O O O O O O Si O O Si O O O O Si O Si O Si O O O O O O Si O O O Si O Si O Si Si O Si O Si Si O O Si O O O O O O O Si O Si O O O O O O O O O Hf Hf Hf O O O Hf O Hf O Hf O Hf Hf Hf O O O Hf O O Hf Hf O O Hf Hf O O O Hf O O Hf O O Hf O O O O O Hf Hf O O Hf O O Hf O O Hf Hf O O O O O O O O O O O Hf O O O O Gd O O Gd O O Gd O O O Gd O Ca O O Gd Ca Gd", "tags": "0001100000110101011101100110010111110111010011111000110111100100101010101212122222122221221121121121212111221112112121221122122221112112112111221111111111111111111", "positions_angstrom": [[0.76, 0.581, 5.84], [4.452, 4.374, 8.005], [8.65, 3.185, 6.728], [4.765, 5.128, 11.24], [9.768, 5.297, 10.25], [4.683, 7.5, 6.539], [5.706, 1.906, 5.932], [0.191, 9.733, 6.546], [2.17, 0.05, 5.187], [8.631, 1.666, 6.139], [7.708, 7.344, 10.462], [4.584, 6.498, 10.312], [9.533, 9.768, 7.689], [0.712, 5.787, 10.86], [4.379, 6.017, 5.926], [2.6, 2.955, 14.065], [1.183, 1.844, 6.765], [1.68, 0.053, 10.518], [8.934, 4.534, 11.415], [8.519, 0.784, 12.605], [5.341, 3.475, 5.667], [5.85, 10.382, 9.332], [7.492, 4.932, 12.033], [3.704, 10.429, 7.442], [3.813, 7.754, 7.895], [3.376, 0.935, 12.266], [9.176, 6.795, 10.027], [9.352, 4.511, 7.332], [2.787, 3.875, 6.029], [2.12, 1.915, 12.966], [4.206, 8.718, 5.548], [6.003, 1.003, 17.351], [10.182, 9.861, 9.134], [7.334, 4.633, 13.591], [8.551, 2.122, 13.477], [0.232, 8.583, 11.407], [7.197, 1.58, 5.389], [7.5, 7.447, 14.943], [3.201, 4.36, 9.038], [7.312, 6.59, 11.85], [8.646, 0.603, 7.382], [3.738, 4.087, 10.521], [1.56, 3.396, 6.976], [2.054, 3.38, 8.521], [3.42, 7.065, 9.312], [4.413, 5.392, 12.776], [1.234, 7.282, 11.303], [2.693, 1.295, 10.76], [2.417, 7.912, 10.29], [7.62, 7.162, 7.688], [9.89, 1.242, 5.146], [4.726, 0.668, 8.472], [6.388, 9.979, 10.834], [5.167, 9.296, 11.567], [8.622, 8.436, 7.684], [0.125, 10.046, 10.657], [6.915, 6.883, 9.123], [3.758, 1.407, 9.573], [6.242, 4.431, 11.116], [9.582, 4.357, 8.928], [0.354, 4.46, 6.697], [1.948, 7.151, 12.728], [4.675, 0.869, 5.212], [4.265, 4.461, 6.381], [7.052, 0.616, 11.815], [3.661, 10.243, 5.817], [2.508, 5.81, 8.868], [8.454, 5.859, 7.103], [0.997, 0.881, 13.354], [5.608, 1.663, 7.549], [8.651, 10.045, 13.693], [6.298, 7.531, 6.8], [1.624, 4.732, 16.402], [6.251, 1.405, 23.644], [9.846, 8.276, 19.982], [4.813, 1.404, 22.118], [3.599, -0.076, 19.357], [10.068, 4.9, 22.114], [5.925, 10.153, 21.832], [8.696, 4.898, 23.582], [3.399, 6.66, 21.639], [10.063, 1.404, 22.115], [1.588, 2.722, 18.45], [4.81, 8.406, 22.124], [3.397, 10.157, 21.636], [7.398, 10.153, 23.216], [8.657, 3.144, 21.631], [5.847, 4.514, 18.057], [7.401, 6.652, 23.217], [7.402, 3.149, 23.214], [4.98, 6.383, 17.9], [0.8, 1.017, 16.299], [3.44, 8.409, 23.596], [0.244, 4.468, 17.917], [7.293, 1.323, 20.048], [8.651, 6.654, 21.632], [3.623, 8.301, 15.714], [8.222, 10.116, 19.625], [0.999, 8.404, 23.643], [7.406, 4.79, 19.296], [2.148, 6.654, 23.221], [8.284, 2.92, 19.622], [5.934, 3.152, 21.823], [4.186, 1.651, 19.992], [9.486, 10.122, 18.022], [3.169, 3.488, 19.617], [0.684, 3.152, 21.823], [6.257, 4.9, 23.644], [0.261, 1.201, 18.2], [3.949, 3.836, 17.646], [4.58, 8.743, 19.669], [2.15, 3.152, 23.218], [4.821, 8.289, 14.016], [9.437, 2.835, 17.872], [0.677, 6.654, 21.83], [6.538, 0.972, 15.796], [0.675, 10.155, 21.83], [8.633, 6.568, 19.547], [2.146, 10.155, 23.22], [8.692, 8.404, 23.587], [7.3, 8.272, 19.83], [5.955, 8.146, 18.314], [3.441, 1.404, 23.593], [3.406, 3.15, 21.635], [8.873, 6.706, 16.191], [5.926, 6.655, 21.833], [1.004, 4.901, 23.644], [10.062, 8.405, 22.116], [4.817, 4.901, 22.12], [6.676, 10.211, 18.164], [6.522, 2.508, 17.872], [9.84, 4.747, 19.918], [8.648, 10.155, 21.63], [4.739, 4.617, 19.948], [1.721, 10.329, 18.832], [6.252, 8.403, 23.646], [9.827, 1.395, 20.027], [7.628, 7.022, 17.723], [0.999, 1.407, 23.645], [2.413, 9.393, 14.661], [3.042, 5.775, 17.42], [2.564, 7.772, 17.372], [3.445, 4.903, 23.588], [8.691, 1.399, 23.589], [5.371, 8.806, 16.479], [6.664, 9.471, 14.63], [3.662, 6.297, 15.436], [9.629, 0.546, 11.412], [3.308, 9.071, 12.566], [4.363, 0.741, 17.516], [6.386, 4.68, 16.109], [7.913, 3.196, 15.325], [9.376, 4.786, 16.048], [1.835, 2.525, 11.42], [1.986, 5.167, 19.003], [5.775, 6.078, 14.468], [10.056, 6.411, 18.015], [2.698, 2.365, 16.3], [7.635, 8.929, 10.623], [10.226, 8.132, 15.996], [0.218, 10.042, 14.82], [2.325, 5.211, 13.939], [0.554, 8.446, 18.127]]}, "run_times": ["melt and quench of 2 cells with the learned potential PET-MAD, 64 runs (163 atoms): 2,271 to 5,568 s each on 4 vCPUs (AMD EPYC, Intel Xeon).", "r²SCAN relaxation in VASP, 127 runs (163 atoms): 936 to 10,244 s each on 16 vCPUs (AMD EPYC, Intel Xeon).", "HSE06 single point in VASP, 4 runs (163 atoms): 1,462 to 2,427 s each on 16 vCPUs (AMD EPYC, Intel Xeon)."]}